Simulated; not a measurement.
{"formula": "MnPdPt2", "space_group": "P4/mmm", "property": "plasma frequency and Fermi velocity", "method": {"name": "r²SCAN", "program": "The DFT code and BoltzTraP2 26.3.1", "known_error": "In our tests on 28 metals, its plasma frequencies missed the measured ones by 13% in the median and were mostly too high, most of all in the magnets Fe and FeSn, at 1.7 and 2.6 times the measured."}, "notes": ["BoltzTraP2 interpolated the bands from 2028 irreducible k-points. The sums over the Fermi surface are at 300 K, without spin–orbit coupling. The plasma frequency is Drude's, unscreened. All electrons are taken to have one mean free path λ, which isn't calculated. Correlations that make electrons heavier are left out.", "These are the figures of the magnetic order that is given, and can change much with that order.", "The remaining notes are on the crystal's structure and ground state.", "r²SCAN can give a metal moments that are too large, or that the real one lacks, and can choose the wrong order."], "structure": {"cell": {"a": 3.899, "c": 3.918}, "sites": [["Mn", "1a", 0, 0, 0], ["Pd", "1c", 0.5, 0.5, 0], ["Pt", "2e", 0, 0.5, 0.5]], "relaxed_in": "r²SCAN", "starting_structure": "a calculated one from the Alexandria database"}, "values": {"plasma_frequency_eV": 6.27, "rms_fermi_velocity_1e5_m_per_s": 5.33, "resistivity_times_mean_free_path_1e-16_ohm_m2": 7.75, "lowest_plasma_frequency_eV": 5.84, "highest_plasma_frequency_eV": 6.47, "resistivity_times_mean_free_path_along_best_axis_1e-16_ohm_m2": 7.41, "resistivity_times_mean_free_path_along_worst_axis_1e-16_ohm_m2": 8.55, "spin_polarisation_of_current_percent": 21}, "ground_state": {"method": "r²SCAN", "program": "dft", "energy_above_hull_meV_per_atom": 0, "magnetic_order": "ferromagnetic"}, "notes_on_the_results": {"notes": ["The plasma frequency is 6.47 eV in the ab plane and 5.84 along c, with a root mean square of 6.27.", "The resistivity times λ is 7.41 × 10⁻¹⁶ Ω m² in the ab plane and 8.55 along c, with a harmonic mean of 7.75.", "The mean plasma frequency is 4.87 eV for the majority spin and 3.94 eV for the minority spin, which add in squares. In these sums the two spins have 0.40 and 0.39 states per eV and atom, with root-mean-square velocities of 5.85 and 4.74 × 10⁵ m/s. With one relaxation time, the current's spin polarisation is 21%, in favour of the majority spin."]}, "run_times": {"this_property": ["r²SCAN single point with band energies, 2 runs (4 atoms, 3,456 k-points, spin-polarised): 12 s (bands at 128 k-points) and 14 s (bands at 308 k-points) on 16 vCPUs (AMD EPYC).", "BoltzTraP2, band interpolation and Boltzmann transport, 4 runs (4 atoms): from 23 s (17 bands, 128 irreducible k-points) to 60 s (17 bands, 2,028 irreducible k-points) on 4 vCPUs, summing to 2.4 min.", "r²SCAN single point with band energies, 7 runs (4 atoms, 3,456 k-points, spin-polarised): from 13 s (bands at 676 k-points) to 17 s (bands at 765 k-points) on 16 vCPUs (AMD EPYC), summing to 1.7 min.", "Together these used 44 vCPU-minutes."]}}